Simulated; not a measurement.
{"formula": "HoAsO4", "space_group": "I4_1/amd", "property": "effective masses", "method": {"name": "r²SCAN without spin–orbit coupling or phonons, as the bare bands' conductivity masses, averaged over each edge's carriers at 300 K", "program": "Our DFT code and BoltzTraP2 26.3.1"}, "notes": ["A carrier's mass is the harmonic mean over directions.", "The distance to the next band is the least at one k-point, among the states within 0.1 eV of the edge.", "Real 4f levels, which are left out, can lie within the gap, and then take the place of a band edge.", "The remaining notes are on the crystal's structure and ground state.", "Ho is calculated as trivalent, with its 4f electrons held in the core, so their moment and levels are left out. Its PAW file is pslibrary's, regenerated with an added f projector that was set by agreement with VASP.", "The gap in r²SCAN is usually too narrow, but the 4f levels that are left out, above all Pr's and Tb's, can really lie inside a wide gap, and make the real one narrower still."], "caution": "Some of these results are doubtful; see the notes after them.", "values": {"electron_mass_mₑ": 0.47, "electron_masses_by_direction_mₑ": {"in the ab plane": 0.49, "along c": 0.43}, "electron_density_of_states_mass_mₑ": 0.46, "effective_density_of_conduction_states_at_300_K_per_cm3": 7.7e+18, "conduction_bottom_at": "Γ", "distance_to_the_next_conduction_band_eV": 1.95, "hole_mass_mₑ": 3.1, "hole_masses_by_direction_mₑ": {"in the ab plane": 2.5, "along c": 6.1}, "hole_density_of_states_mass_mₑ": 5.4, "effective_density_of_valence_states_at_300_K_per_cm3": 3.2e+20, "valence_top_at": "Γ", "distance_to_the_next_valence_band_eV": 0.02}, "structure": {"origin_choice": 2, "cell": {"a": 7.027, "c": 6.264}, "sites": [["Ho", "4a", 0, 0.75, 0.125], ["As", "4b", 0, 0.25, 0.375], ["O", "16h", 0, 0.068, 0.1995]], "relaxed_in": "r²SCAN", "starting_structure": "a calculated one from the Materials Project"}, "ground_state": {"method": "r²SCAN", "program": "our DFT code", "energy_above_hull_meV_per_atom": 0, "magnetic_order_without_4f_moments": "none"}, "notes_on_the_results": {"notes": ["The remaining notes are on the crystal's structure and ground state.", "Only estimates put some other structures of this formula higher, so one may still be lower. They rest partly on a stored DFT result in our DFT code's r²SCAN+rVV10, shifted by a fit to the scale of our DFT code's r²SCAN, and partly on a structure that a learned potential relaxed, and DFT didn't."], "on_the_method": {"known_error": "We have no test on bands as narrow as its holes', whose masses depend strongly on the functional, and whose real carriers often hop as small polarons."}}, "run_times": {"this_property": ["Our DFT code, r²SCAN single point with band energies, 3 runs (12 atoms, 4×4×4 k-mesh): from 6 s (bands at 1 k-point) to 14 s (bands at 31 k-points) on 4 vCPUs (AMD EPYC), summing to 29 s.", "Our DFT code, r²SCAN single point with band energies, 4 runs (12 atoms, 4×4×4 k-mesh): from 6 s (bands at 252 k-points) to 10 s (bands at 320 k-points) on 16 vCPUs (AMD EPYC), summing to 32 s.", "BoltzTraP2, band interpolation and Boltzmann transport (12 atoms, 8 bands, 494 irreducible k-points): 22 s on 4 vCPUs (AMD EPYC).", "Together these used 12 vCPU-minutes."]}}